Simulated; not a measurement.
{"formula": "WMo3Se4S4", "space_group": "P3m1", "property": "band gap under pressure", "method": {"name": "r²SCAN+rVV10, from cells of slightly less and more volume with the shape and atoms relaxed, at 0 K", "program": "dft", "known_error": "In our tests of r²SCAN on nine mostly stiff crystals without moments, the gap's dE/d ln V was on average 1.0 eV from the measured one and its dE/dP 7 meV per GPa, though a soft crystal's error per GPa can be many times that."}, "notes": ["Its molecules, chains or layers are only weakly bound to one another, so the modulus, and any slope per GPa, is rough.", "The slopes leave out spin–orbit coupling, which can change them."], "caution": "Some of these results are doubtful; see the notes after them.", "values": {"gap_slope_with_pressure_meV_per_GPa": -23.8, "gap_slope_with_log_volume_eV": 0.95, "least_direct_gap_slope_with_log_volume_eV": -1.34, "hydrostatic_bulk_modulus_GPa": 39.9}, "structure": {"cell": {"a": 3.235, "c": 25.587}, "sites": [["W", "1a", 0, 0, 0], ["Mo", "1a", 0, 0, 0.4911], ["Mo", "1b", "1/3", "2/3", 0.2416], ["Mo", "1b", "1/3", "2/3", 0.7497], ["Se", "1a", 0, 0, 0.6839], ["Se", "1a", 0, 0, 0.8154], ["Se", "1b", "1/3", "2/3", 0.4254], ["Se", "1b", "1/3", "2/3", 0.5569], ["S", "1a", 0, 0, 0.1815], ["S", "1a", 0, 0, 0.3017], ["S", "1b", "1/3", "2/3", 0.0602], ["S", "1b", "1/3", "2/3", 0.9397]], "relaxed_in": "r²SCAN+rVV10", "starting_structure": "a calculated one from the Alexandria database"}, "ground_state": {"method": "r²SCAN+rVV10", "program": "dft", "energy_above_hull_meV_per_atom": 14, "band_gap_eV": 0.61, "band_gap_with_spin_orbit_eV": 0.59, "magnetic_order": "none"}, "notes_on_the_results": {"notes": ["With 2% less and more volume (steps of 0.02 in ln V), and the shape and atoms relaxed, the pressure changes by +0.91 and −0.69 GPa, which is a bulk modulus of 39.9 GPa. Each 1% of volume changes a by 0.11% and c by 0.78%.", "The r²SCAN+rVV10 gap changes by −23 meV when squeezed and by +15 meV when stretched, so dE/d ln V is 0.95 eV and dE/dP is −23.8 meV per GPa. The two sides differ, so that slope is rough.", "The least direct gap changes by +26 meV when squeezed and by −27 meV when stretched, so its dE/d ln V is −1.34 eV and its dE/dP is 33.7 meV per GPa.", "A slope of under 1 eV in the volume is within the method's error, so even its sign is unsure.", "The remaining notes are on the crystal's structure and ground state.", "At its size, the gap in r²SCAN+rVV10 is typically 20 to 40% too narrow, by our tests, and can be under half the real one."]}, "run_times": {"this_property": ["r²SCAN+rVV10 relaxation in a fixed cell, 5 runs (12 atoms, 225 k-points): from 12 s (1 step) to 31 s (3 steps) on 16 vCPUs (AMD EPYC), summing to 2.0 min.", "r²SCAN+rVV10 single point with band energies, 3 runs (12 atoms, 144 k-points, bands at 27 k-points): 23 to 24 s each on 4 vCPUs (AMD EPYC), summing to 71 s.", "Together these used 37 vCPU-minutes."]}}